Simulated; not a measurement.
{"fragment": "Hf(CpH)Cp", "formula": "HfC10H11", "abbreviations": {"CpH": "cyclopentadiene, C5H6", "Cp": "cyclopentadienyl, C5H5"}, "face": "HfN(100)", "about": "Part of a network of reactions for the thermal atomic layer deposition of HfN on itself. The slab was cut from the crystal at rev-vdW-DF2's lattice (a = 4.529 Å), and is 6.9 Å thick, with its lowest 50% of atoms held and Hf and N outermost. In rev-vdW-DF2 it had the lowest surface energy of 6 endings with the film's own formula, of 6 low-index faces that aren't polar, each in its smallest cell. In rev-vdW-DF2's tests of this slab with Cl, CO and an adatom, a finer k-mesh than the energies' moved an energy of adsorption by up to 0.02 eV (1.1%), a wider cell (where the site was the same) by 0.01 eV (0.6%), and more held layers by 0.07 eV (3.0%), where the percentages are of those energies' mean size. Its low work function can bring the program's warning of density in the vacuum, but 7.5 Å more vacuum moved the energies of NH₃, NH₂ and Br by at most 0.001 eV (0.1% of their binding). Vibrations are taken on a rigid slab, so by the reduced mass the stretch of a bond to one of its N, other than H's, can be a quarter or more too low.", "method": "Plane-wave PAW DFT. rev-vdW-DF2 made the structures and vibrations, from starts that learned potentials proposed, and r²SCAN+rVV10, optB88-vdW and RPBE are single points on those structures. optB88-vdW is close kin to rev-vdW-DF2, so their agreement shows little, and RPBE has no dispersion, so it binds large fragments too weakly. A star marks what is adsorbed. Each fragment is alone in its cell on a clean face, where a film that grows is crowded and rough. Energies are electronic, with no zero-point energy unless they say so. The slab is Hf60N60, with its lowest 60 atoms held, in a cell of 1.54 nm² by 25 Å, with a dipole correction. Its k-mesh is 2×2 shifted for structures and 3×3 shifted for energies, which are extrapolated from a Gaussian smearing of 0.2 eV. Each energy had a search for lower electronic states. rev-vdW-DF2's also tested for a magnet, and the other methods have spin only where it found one. Free molecules and solids were relaxed in rev-vdW-DF2 too, in cells and meshes of their own, and each method has one cutoff for them and the slab. Atoms count as bonded within 1.22 times the sum of their covalent radii plus 0.1 Å, and hollows of different stacking aren't told apart. Wavenumbers are with the slab held still, so by the reduced mass the stretch of a bond to one of its atoms is too low, by up to about half where that atom is much the lighter.", "search": "The learned potential PET-MAD relaxed 112 starts, which were made by docking it at random sites. It then tried 96 changes to the lowest. Another learned potential relaxed 144 more starts. DFT relaxed 4 of the proposed structures.", "known_errors": ["Against 9 binding energies of H, O and small molecules on Ru, Rh and Ir, derived from measurements, the mean absolute error was 0.33 eV (29% of the mean size) in rev-vdW-DF2, 0.49 (43%) in r²SCAN+rVV10, 0.33 (29%) in optB88-vdW and 0.29 (25%) in RPBE. In rev-vdW-DF2, all of them were too strong. RPBE's error is mostly that of NH₃ and two alkanes, which it binds too weakly or not at all. In rev-vdW-DF2, 7 differences between them of over 0.2 eV (0.61 on average) were 25% off, and 100% had the right sign. So rev-vdW-DF2 missed our pass mark (0.2 eV and 25%, with differences under 50% off and 85% right in sign). Trends between faces are barely tested. No measured case had a halogen, a precursor or a large ligand, or was on Mo or a compound.", "In all 26 whole reactions that were checked against tabulated enthalpies (of metal halides, carbonyls and RuO₄), all four methods put the way from the gaseous precursor to the film too far uphill, by a mean 1.6 to 1.9 eV a molecule (47% to 57% of the mean size). Their spread doesn't show this error, and how it's shared among the steps is unknown.", "A random 75 early fragments were searched again, about three times as hard and from another seed. In rev-vdW-DF2 that found a state over 0.1 eV lower (3% of a mean formation energy) in 6 of them, by at most 0.8 eV. The larger ones among them had had about 50 to 65 starts on PET-MAD, where later ones have 112."], "first_starts_that_became_something_else_on_PET-MAD": {"HfH(cyclo[CCHCH2CHCH])(Cp)*": 1}, "formation_energy_eV": {"reaction": "Hf(solid) + 10 CH4(g) → Hf(CpH)(Cp)* + 14.5 H2(g)", "rev-vdW-DF2": 9.21, "r²SCAN+rVV10": 10.1, "optB88-vdW": 8.97, "RPBE": 12.29, "range": "3.32 eV, 33% of their mean size (1.13 eV without RPBE)", "signs": "agree"}, "in_rev-vdW-DF2": {"bonded": "Hf to 4 Hf and 1 N; C to 1 Hf (×2); H to 1 Hf", "bonds_to_the_slab_Å": {"Hf1–N(s)": [2.23], "Hf1–Hf(s)": [3.22, 3.26, 3.35, 3.37], "C6–Hf(s)": [2.39], "C15–Hf(s)": [2.51], "H16–Hf(s)": [2.24]}, "own_bonds_Å": {"Hf1–C2": 2.5, "Hf1–C4": 2.35, "C2–C4": 1.41, "Hf1–C6": 2.47, "C4–C6": 1.51, "C6–C8": 1.54, "Hf1–C11": 2.54, "C2–C11": 1.42, "C8–C11": 1.52, "Hf1–C13": 2.52, "Hf1–C15": 2.49, "C13–C15": 1.45, "Hf1–C17": 2.52, "C15–C17": 1.45, "Hf1–C19": 2.59, "C17–C19": 1.41, "Hf1–C21": 2.59, "C13–C21": 1.4, "C19–C21": 1.43}, "bader_charge_e": -0.43, "bader_charges_e": {"Hf1": 1.46, "C2": -0.12, "C4": -0.25, "C6": -0.48, "C8": 0.04, "C11": -0.23, "C13": -0.17, "C15": -0.38, "C17": -0.17, "C19": -0.11, "C21": -0.11}, "work_function_eV": {"clean": 2.87, "with_it": 3.15}, "d_band_centre_of_the_bonded_atoms_when_clean_eV": 1.44, "largest_move_of_a_slab_atom_Å": 0.14, "wavenumbers_cm-1": "44 66 68 98 109 121 129 164 201 205 219 235 250 294 335 423 552 582 583 636 676 711 726 729 786 808 820 826 853 862 887 898 915 954 962 984 990 1008 1042 1049 1051 1060 1104 1112 1123 1215 1222 1254 1306 1357 1369 1392 1394 1426 1433 2754 2885 2915 2918 3083 3117 3132 3133 3141 3150 3155", "poses_and_their_eV_above_it_on_the_structures_mesh": [["Hf to 4 Hf and 1 N; C to 1 Hf (×2); H to 1 Hf", 0.0], ["Hf to 4 Hf and 1 N; C to 1 Hf (×2); H to 1 Hf (×2)", 0.09], ["Hf to 4 Hf and 1 N; C to 1 Hf (×3); H to 1 Hf", 0.24], ["Hf to 4 Hf and 1 N; C to 1 Hf (×4); H to 1 Hf", 0.38]], "structure_Å": "Hf1 0.00 0.00 2.32; C2 0.73 1.16 4.42; H3 0.67 0.62 5.36; C4 1.77 1.02 3.48; H5 2.75 0.58 3.65; C6 1.45 2.00 2.37; H7 2.39 2.46 2.01; C8 0.44 2.98 2.99; H9 -0.22 3.46 2.25; H10 0.93 3.79 3.59; C11 -0.29 1.98 3.88; H12 -1.19 2.25 4.44; C13 0.03 -2.39 3.13; H14 0.82 -3.08 2.84; C15 -1.21 -2.17 2.42; H16 -1.70 -2.99 1.86; C17 -2.00 -1.25 3.20; H18 -3.01 -0.93 2.97; C19 -1.27 -0.95 4.36; H20 -1.58 -0.26 5.15; C21 -0.02 -1.65 4.32; H22 0.76 -1.59 5.07; Hf(s) 2.04 -1.27 -0.04; Hf(s) -1.14 -2.04 -0.09; Hf(s) -1.96 1.13 -0.03; Hf(s) 1.22 1.88 0.00; N(s) 0.03 -0.08 0.09"}, "run_times": ["a search for a fragment's poses with the learned potential PET-MAD (142 atoms): 1,366 s on 16 vCPUs (Intel Xeon).", "relaxations with a learned potential, and not DFT (142 atoms): 31 s on one shared H100.", "rev-vdW-DF2 relaxation of a slab, 5 runs (120 to 142 atoms): 125 to 4,349 s each on 16 vCPUs (AMD EPYC, Intel Xeon).", "a run of the DFT code that needed more memory, 2 runs (120 to 142 atoms): 400 to 1,107 s each on 16 vCPUs (Intel Xeon).", "rev-vdW-DF2 single point on a slab, with a search for lower electronic states, 2 runs (120 to 142 atoms): 583 to 928 s each on 32 vCPUs (AMD EPYC).", "r²SCAN+rVV10 single point on a slab, with a search for lower electronic states, 2 runs (120 to 142 atoms): 546 to 899 s each on 16 vCPUs (Intel Xeon).", "optB88-vdW single point on a slab, with a search for lower electronic states, 2 runs (120 to 142 atoms): 194 to 219 s each on 16 vCPUs (AMD EPYC).", "RPBE single point on a slab, with a search for lower electronic states, 2 runs (120 to 142 atoms): 162 to 443 s each on 16 vCPUs (AMD EPYC, Intel Xeon).", "rev-vdW-DF2 single point on a slab, with a search for lower electronic states (120 atoms): 70 s on 16 vCPUs (AMD EPYC).", "rev-vdW-DF2 force constants of an adsorbate by finite differences in the DFT code, 4 runs (142 atoms): 1,262 to 2,091 s each on 16 vCPUs (AMD EPYC, Intel Xeon)."]}